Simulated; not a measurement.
{"film": "amorphous In–Zn oxide (In:Zn = 1:2)", "defect": "one added H", "method": "Plane-wave PAW DFT in VASP 6.6.1, with the potentials In_d, Ga_d_GW, Zn, O and H, at 450 eV, in a periodic amorphous cell of about 72 metal atoms, made self-consistent at the one k-point (¼, ¼, ¼). Each run begins with a rough one in PBEsol, which in a charged cell gives a BRMIX warning, as it starts from neutral atoms. Every run is a single point at a structure that r²SCAN relaxed in our DFT code, in a cell that a learned potential had quenched. A defect's structure is a minimum from a search about one site. It needn't be the lowest there, nor its charge the stable one. The cell has one defect for about 100 O, and a uniform background cancels any charge. Its O are matched to the perfect film's by the least movement, which also names any vacant site, and a distance from the defect is from the nearest of that site and its H. r²SCAN and LAK are meta-GGAs, and HSE06 is a screened hybrid. A shift is a core electron's binding energy, as XPS sees it, less its element's mean in the perfect cell. An initial-state shift has no hole, and is that of the depth of r²SCAN's 1s level, for the metals too. A shift with the hole comes from the cost in total energy of taking an electron from one atom's O 1s, In 3d, Ga 2p or Zn 2p shell and out of the cell, while the valence electrons relax, without spin, and the atoms and the other core electrons are held. That cost less the 1s level's depth is set against its mean over eight O, or two atoms of that metal, drawn at random from the perfect cell, and the difference is added to the initial-state shift. A defect's cell is aligned with the perfect one on the levels of the half of the atoms that lie furthest from the defect. The atoms described are any hydroxyl's O, the nearest metal to any H on metal and, where electrons are trapped, the nearby metal or pair of metals whose spheres gain most s electrons in r²SCAN. Beside an H, those must also match the metals that hold the electrons in our DFT code. If that leaves no O or no metal, the most changed one is added, which is that within 4 Å whose 1s level the defect moves most, up or down. In, Ga and Zn count as bonded to O within 2.65, 2.35 and 2.5 Å, and to H within 2.45, 2.2 and 2.25, and H to O within 1.3.", "film's_making": "The film is modelled by 7 cubic, periodic and stoichiometric cells of 156 atoms, with no surface and no hydrogen of their own. A learned potential cooled each from a melt, at 10 K/ps from 1,900 to 700 K, at no pressure. 1 more of this film's cells was dropped for beginning to crystallise. r²SCAN relaxed the cells to zero pressure, though a cube keeps a shear stress of about 1 GPa, and aged them: it put a vacancy (neutral, and +2) or a proton at each O, or a hydride beside each metal atom, relaxed, undid that and relaxed again, and kept any form that was over 0.04 eV lower with no O–O or metal–metal bond. A wider search can still find lower ones. A sputtered or ALD film isn't made so, and its structure may differ.", "known_errors": "An initial-state shift can have the wrong sign beside a defect: in our first 450 or so defects, r²SCAN's hole added 0.4 to 1.0 eV at a hydroxyl, and took 0.3 to 1.0 eV from a metal with trapped electrons, 0.2 ± 0.1 from a hydride's metal and 0.1 ± 0.2 from an O beside a vacancy. Beside a charged defect that was alone, with no free carriers, the shifts would be roughly 0.2 eV higher for each positive charge and lower for each negative one, which can be 100% of them, and that isn't added. The few drawn atoms leave the zero of the shifts with a hole unsure by about 0.04 eV, or 8% of a shift of 0.5 eV. In five defects' cells, a cutoff of 600 eV or four k-points moved r²SCAN's shifts by at most 0.01 eV, or 2% of their mean size. Between gases, such shifts were within about 5% of those of PySCF with all electrons, though each metal had only two or three gases. No larger cell was tried, and no second code has repeated a film.", "lab_check": "Against hydroxyls' measured O 1s shifts in eight crystalline hydroxides and oxyhydroxides, r²SCAN's were 14% (0.16 eV) off on average, mostly too small, which passes our bar of 25%. LAK's and HSE06's were 12% off. In amorphous InGaZnO₄, ZnGa₂O₄ and ZnAl₂O₄, seven separations of O 1s from a metal's line, less the same in that metal's own oxide, were 92% (0.23 eV) off in r²SCAN, which misses that bar, though the sources themselves scatter by 0.1 to 0.3 eV. The shifts of metal–metal bonds in GaSe and InSe had the right sign and were 33% too small, but are too few for a test. No shift at a vacancy or a hydride was checked.", "series": "XPS shifts: added H atoms in amorphous In–Zn oxide (In:Zn = 1:2)", "cell": {"name": "cell 2, site 96", "atoms_with_no_defect": "In24 Zn48 O84", "side_Å": 12.53, "film's_density_g/cm³": 6.17}, "charge": "+1", "hydrogen_is": "a hydroxyl", "atoms_within_4_Å_of_the_defect_or_described_below,_by_their_numbers_in_this_cell,_xyz_in_Å": "H 156: 0.00 0.00 0.00; O 105: -0.83 -0.50 -0.28; O 98: 1.27 0.82 0.46; Zn 49: -0.05 -2.12 -1.20; Zn 53: 0.80 2.31 -0.73; Zn 42: 0.54 1.24 2.20; In 18: -2.53 0.37 0.72; O 132: 0.13 1.55 -2.34; In 6: -1.68 0.54 -2.19; O 96: -1.47 1.42 2.16; O 141: -2.30 2.07 -0.61; O 118: -0.41 -1.19 -2.93; In 14: 3.18 0.46 -0.25; Zn 56: 0.15 -2.65 2.04; O 150: -0.44 -3.36 0.35; Zn 60: 1.18 -0.03 -3.24; O 142: 1.77 -2.88 -1.12; O 117: 2.92 -0.18 -2.28; O 119: -3.17 -1.56 1.40; O 123: -0.05 3.80 0.23; O 134: 2.04 -2.44 2.21; Zn 50: -2.40 -3.08 0.45", "about_this_form": ["A wider search in r²SCAN has since found a lower form at this site and charge."], "atoms": [{"line": "O 1s of atom 105", "is": "a hydroxyl's O", "neighbours_(and_how_many_O_each_metal_has)": "Zn at 2.02 Å (4 O), In at 2.16 Å (5 O), In at 2.34 Å (6 O); H at 1.010 Å", "from_the_defect_Å": 1.01, "in_the_perfect_film": "Zn at 1.92 Å (4 O), In at 2.08 Å (5 O), Zn at 2.14 Å (4 O), In at 2.20 Å (6 O)", "moved_from_there_Å": 0.51, "initial-state_shift_in_r²SCAN_eV": 0.89, "of_which_the_change_from_the_perfect_film_eV": 1.04, "shift_with_the_hole_eV": {"r²SCAN": 1.5, "LAK": 1.63, "HSE06": 1.54}}, {"line": "In 3d of atom 18", "is": "the most changed metal within 4 Å", "neighbours": "O at 2.07, 2.14, 2.16, 2.17 and 2.22 Å; nearest metal Zn at 2.86 Å", "from_the_defect_Å": 2.66, "in_the_perfect_film": "O at 2.06, 2.08, 2.17, 2.20 and 2.23 Å; nearest metal Zn at 2.90 Å", "moved_from_there_Å": 0.05, "initial-state_shift_in_r²SCAN_eV": 0.47, "of_which_the_change_from_the_perfect_film_eV": 0.24, "shift_with_the_hole_eV": {"r²SCAN": 0.46, "LAK": 0.47, "HSE06": 0.48}}], "other_atoms_within_4_Å": {"columns": "the atom (and its neighbours), its distance from the defect in Å, its initial-state shift in r²SCAN, and the change in that from the perfect film, in eV", "rows": ["O 98 (InZn2) 1.58 0.61 0.41", "Zn 49 (4 O) 2.44 0.71 0.08", "Zn 53 (4 O) 2.55 -0.01 0.19", "Zn 42 (4 O) 2.58 0.55 0.08", "O 132 (In2Zn2) 2.81 0.24 0.13", "In 6 (6 O) 2.81 -0.09 0.21", "O 96 (In2Zn2) 2.98 0.29 -0.05", "O 141 (In4) 3.15 -0.34 0.11", "O 118 (InZn3) 3.19 0.39 0.24", "In 14 (4 O) 3.23 0.35 0.16", "Zn 56 (3 O) 3.35 0.79 0.03", "O 150 (Zn4) 3.41 0.40 0.22", "Zn 60 (4 O) 3.45 0.06 0.09", "O 142 (InZn3) 3.56 0.59 -0.09", "O 117 (InZn3) 3.70 0.54 0.00", "O 119 (In2Zn2) 3.80 0.41 0.16", "O 123 (In2Zn2) 3.81 0.55 0.12", "O 134 (InZn2, was In2Zn2) 3.87 0.32 -0.05", "Zn 50 (4 O) 3.93 0.11 0.12"]}, "initial-state_shifts_in_r²SCAN_of_the_cell's_83_O_other_than_a_hydroxyl's": {"mean_change_from_the_perfect_film_of_the_11_within_4_Å_eV": 0.11, "greatest_eV": {"here": 0.79, "at_the_same_sites_in_the_perfect_film": 0.76}, "number_over_+0.8_eV": {"here": 0, "at_the_same_sites_in_the_perfect_film": 0}}, "rough_addition_to_the_shifts_beside_the_defect_if_it_were_alone,_with_no_background_or_free_carriers,_as_a_point_charge_in_the_film's_calculated_static_permittivity_eV": 0.19, "mean_seconds_for_one_hole_on_16_vCPUs,_with_the_last_two_starting_from_r²SCAN's_orbitals": {"the start in PBEsol": 202, "r²SCAN": 384, "LAK": 382, "HSE06": 1916}, "run_times": ["r²SCAN ground state, with core levels and field gradients, in VASP, 2 runs (156 to 157 atoms): 508 to 564 s each on 16 vCPUs (AMD EPYC).", "single points with a core hole in r²SCAN, then LAK, then HSE06, in VASP, 2 runs (157 atoms): 2,416 to 3,357 s each on 16 vCPUs (AMD EPYC, Intel Xeon).", "LAK ground state, with core levels and field gradients, in VASP (157 atoms): 682 s on 16 vCPUs (AMD EPYC).", "HSE06 ground state, with core levels and field gradients, in VASP (157 atoms): 2,436 s on 16 vCPUs (Intel Xeon)."]}